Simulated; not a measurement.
{"formula": "NiRh12Ir3", "space_group": "P4/mmm", "property": "orbital make-up of the electronic states", "method": {"name": "r²SCAN, with Löwdin's projections of the states", "program": "our DFT code", "known_error": "In our tests on 61 crystals, our DFT code and VASP agreed within 0.05 eV on a centre and 1 point on a share nine times in ten, but another choice of orbitals often changes a share by 10 to 60% of itself, and typically moves a centre by 0.1 eV, or by 0.3 for an early metal's d and 0.7 for a metal's p."}, "notes": ["Our DFT code projects the states on free atoms' orbitals, made orthogonal by Löwdin's method, and our own script averages over energy, so counts and shares are approximate.", "A shell's centre is the mean energy of the middle 80% of its filled states, over all its element's atoms, and its marks are the means around their 10% and 90% points. Its count includes its share of the bonds, so a formally empty shell has one too.", "Energies are from the Fermi level, and states are counted down to −12 eV. A shell may have gaps between its marks, so its centre is a mean and needn't be a level. Weight in a distant band can pull a mark far out, and the centre too.", "Densities of states are of both spins, and are converged to about 5%, except beside narrow peaks and in dips. Those at the Fermi level are averaged over about 0.1 eV, so beside a steep edge they take in its tail.", "The rest of the states lies in shells that aren't named, such as most elements' outer s, or in no orbital, as between the atoms. Most metals' empty p shells aren't projected on, so their neighbours' counts and shares take in part of that weight.", "These states are calculated without spin–orbit coupling, which would split Ir 5d.", "The remaining notes are on the crystal's structure and ground state.", "r²SCAN can give a metal moments that are too large, or that the real one lacks, and can choose the wrong order."], "caution": "The crystal's structure or ground state is in some doubt; see the notes after the results.", "values": {"filled_shells": {"Ni 3d": {"electrons_per_atom": 8.7, "centre_eV": -2.11, "lower_mark_eV": -4.1, "upper_mark_eV": -0.6}, "Rh 4d": {"electrons_per_atom": 8.1, "centre_eV": -3.21, "lower_mark_eV": -5.8, "upper_mark_eV": -0.7}, "Ir 5d": {"electrons_per_atom": 7.8, "centre_eV": -3.6, "lower_mark_eV": -6.0, "upper_mark_eV": -0.8}}, "states_at_the_fermi_level_per_eV_per_atom": 1.11, "mean_states_per_eV_per_atom_in_ranges_from_the_fermi_level": {"−1.5 to 0 eV": 1.25, "−0.3 to 0 eV": 1.15, "0 to 0.3 eV": 1.25, "0 to 1.5 eV": 1.05}, "shares_at_the_fermi_level_percent": {"Rh 4d": 71, "Ir 5d": 18, "Ni 3d": 7, "the rest": 5}, "states_at_the_fermi_level_per_eV_per_atom_of_its_element": {"Ni 3d": 1.17, "Rh 4d": 1.05, "Ir 5d": 1.04}}, "structure": {"cell": {"a": 3.797, "c": 15.148}, "sites": [["Ni", "1a", 0, 0, 0], ["Rh", "1c", 0.5, 0.5, 0], ["Rh", "1d", 0.5, 0.5, 0.5], ["Rh", "2h", 0.5, 0.5, 0.2487], ["Rh", "4i", 0, 0.5, 0.1225], ["Rh", "4i", 0, 0.5, 0.3738], ["Ir", "1b", 0, 0, 0.5], ["Ir", "2g", 0, 0, 0.2468]], "relaxed_in": "r²SCAN", "starting_structure": "a calculated one from the Alexandria database"}, "ground_state": {"method": "r²SCAN", "program": "our DFT code", "energy_above_hull_meV_per_atom": 18, "magnetic_order": "ferromagnetic", "kind_of_order_is_decided_in_this_method": false}, "notes_on_the_results": {"notes": ["Within 1.5 eV of the Fermi level the density of states, per eV and atom and averaged over about 0.1 eV, is highest (1.70) at +0.55 eV. Within 1.5 eV of the Fermi level it is lowest (0.28) at the upper end of that range.", "The remaining notes are on the crystal's structure and ground state.", "The magnetic order is undecided, since the lowest states are too close to rank with confidence."]}, "run_times": {"this_property": ["Our DFT code, r²SCAN single point with density of states (16 atoms, 243 k-points, 1,445-point k-mesh for the density of states, spin-polarised): 2.2 min on 16 vCPUs (Intel Xeon)."]}}